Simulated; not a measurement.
{"formula": "HgF2", "space_group": "Fm-3m", "property": "surface energy and band edges", "of": {"face": "(1 1 0)", "termination": "HgF2, with HgF2 at 1.96 Å beneath it as cut"}, "method": {"name": "r²SCAN on a slab, with HSE06 for the band edges that are marked so", "program": "dft", "known_error": "In our tests on ten faces, ionisation energies were on average 0.4 eV off in HSE06 and 0.8 in r²SCAN, and up to 1.1 and 1.7 too low (MgO), and seven faces' affinities 0.3 and 0.4 eV off on average, and up to 0.9 and 1.2; the surface energy is untested."}, "notes": ["The cut breaks 18.4 Hg–F (2.40 Å) bonds per nm², for the two new faces together.", "The slab is bare and stoichiometric. A learned potential (PET-OMat) chose its cut and starting positions, from which r²SCAN relaxed it, with its middle held. A reconstruction may have been missed.", "The remaining notes are on the crystal's structure and ground state.", "The gap of a halide in r²SCAN is typically 25 to 35% too narrow, by our tests.", "With spin–orbit coupling a gap in r²SCAN is usually too narrow, so it needn't be nearer the real one than the gap without."], "structure": {"cell": {"a": 5.547}, "sites": [["Hg", "4a", 0, 0, 0], ["F", "8c", 0.25, 0.25, 0.25]], "relaxed_in": "r²SCAN", "starting_structure": "a measured one from the Crystallography Open Database", "slab": {"atoms": 33, "thickness_A": 21.6, "surface_cell": {"a": 3.92, "b": 5.55, "gamma": 90.0}}}, "values": {"surface_energy_J_per_m2": 0.52, "ionisation_energy_eV": 7.66, "electron_affinity_eV": 6.17, "ionisation_energy_hse06_eV": 8.57, "electron_affinity_hse06_eV": 5.68, "gap_at_face_eV": 1.5, "tensile_surface_stress_averaged_over_directions_N_per_m": 1.3, "outer_atoms_move_out_from_slab_middle_A": {"F": 0.02, "Hg": -0.13}}, "ground_state": {"method": "r²SCAN", "program": "dft", "energy_above_hull_meV_per_atom": 0, "magnetic_order": "none"}, "notes_on_the_results": {"notes": ["The values leave out spin–orbit coupling, which takes the crystal's gap from 1.50 to 1.07 eV, and can move both band edges.", "Another cut of this face gives 0.41 J/m²."]}, "run_times": {"this_property": ["The learned potential PET-OMat, first guess at the structure, which DFT may not use (3 atoms): 10 s on 4 vCPUs (AMD EPYC).", "The learned potential PET-OMat, screening and relaxations of candidate slabs, 3 runs (at most 128 atoms): from 66 s (1 face) to 2.0 min (7 faces) on 16 vCPUs (AMD EPYC), summing to 4.4 min.", "r²SCAN relaxation in a fixed cell, 3 runs (cell with vacuum): from 44 s (30 atoms, 10 k-points, 6 steps) to 71 s (30 atoms, 15 k-points, 5 steps) on 4 vCPUs, summing to 2.9 min.", "r²SCAN relaxation in a fixed cell, 5 runs (cell with vacuum): from 10 s (24 atoms, 15 k-points, 4 steps) to 53 s (66 atoms, 10 k-points, 5 steps) on 16 vCPUs (AMD EPYC), summing to 1.9 min.", "r²SCAN single point, 13 runs: from 5 s (6 atoms, 144 k-points) to 55 s (48 atoms, 12 k-points, cell with vacuum) on 4 vCPUs, summing to 4.8 min.", "r²SCAN single point, 3 runs (cell with vacuum): from 12 s (42 atoms, 18 k-points) to 36 s (66 atoms, 12 k-points) on 16 vCPUs (AMD EPYC), summing to 72 s.", "r²SCAN single point with band energies, 4 runs (cell with vacuum): from 30 s (33 atoms, 24 k-points, bands at 33 k-points) to 80 s (66 atoms, 12 k-points, bands at 21 k-points) on 16 vCPUs (AMD EPYC), summing to 3.1 min.", "r²SCAN single point with band energies, 2 runs (3 atoms, bands at 1 k-point): 3 s (7×7×7 k-mesh) and 4 s (6×6×6 k-mesh) on 4 vCPUs (AMD EPYC).", "HSE06 single point with band energies (3 atoms, 7×7×7 k-mesh, bands at 3 k-points): 7 s on 16 vCPUs (AMD EPYC).", "HSE06 single point, 4 runs (cell with vacuum): from 16 s (24 atoms, 12 k-points) to 2.2 min (48 atoms, 8 k-points) on 16 vCPUs (AMD EPYC), summing to 4.2 min.", "Together these used 4.5 vCPU-hours.", "These runs were for 4 cuts of its faces together."]}}